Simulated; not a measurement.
{"formula": "C20H26O16Zn2", "space_group": "P-1", "property": "surface energy and band edges", "of": {"face": "(1 -1 0)", "terminations": ["HO (out of CH3O2), with H3O at 0.46 Å beneath it as cut", "CH2O (out of CH3O2), with C2H2 at 0.34 Å beneath it as cut"]}, "method": {"name": "r²SCAN+rVV10 on a slab, with HSE06 for the band edges that are marked so", "program": "dft", "known_error": "In our tests on ten faces, ionisation energies were on average 0.4 eV off in HSE06 and 0.8 in r²SCAN, and up to 1.1 and 1.7 too low (MgO), and seven faces' affinities 0.3 and 0.4 eV off on average, and up to 0.9 and 1.2; the surface energy is untested."}, "notes": ["Layers, chains or molecules can stay where the learned potential left them, with forces under the limit, so the outer atoms' moves are unsure.", "The cut isn't flat, but goes round some atoms.", "The slab's two sides differ, so its energy and stress are their means, and any pair of numbers is in the order of the terminations.", "The slab is bare and stoichiometric. A learned potential (PET-OMat) chose its cut and starting positions, from which r²SCAN+rVV10 relaxed it, with its middle held. A reconstruction may have been missed.", "The remaining notes are on the crystal's structure and ground state.", "The gap in r²SCAN+rVV10 is typically 20 to 30% too narrow, by our tests."], "caution": "Some of these results are doubtful; see the notes after them.", "values": {"mean_surface_energy_J_per_m2": 0.22, "ionisation_energy_eV": [5.77, 6.13], "electron_affinity_eV": [2.86, 3.22], "ionisation_energy_hse06_eV": [6.2, 6.55], "electron_affinity_hse06_eV": [2.51, 2.86], "mean_tensile_surface_stress_averaged_over_directions_N_per_m": 0.1, "outer_atoms_move_out_from_slab_middle_A": [{"H": 0.1, "O": -1.11}, {"H": {"least": -0.01, "greatest": 0.31}, "C": 0.04, "O": -0.12}]}, "structure": {"cell": {"a": 7.463, "b": 8.517, "c": 9.755, "alpha": 68.81, "beta": 77.68, "gamma": 85.86}, "sites": [["Zn", "2i", 0.0336, 0.1458, 0.1134], ["H", "2i", 0.1035, 0.1258, 0.5595], ["H", "2i", 0.1724, 0.5813, 0.9759], ["H", "2i", 0.2554, 0.5138, 0.6967], ["H", "2i", 0.2828, 0.6057, 0.2282], ["H", "2i", 0.3162, 0.8908, 0.0787], ["H", "2i", 0.2473, 0.8074, 0.5998], ["H", "2i", 0.2969, 0.7385, 0.899], ["H", "2i", 0.2783, 0.887, 0.2434], ["H", "2i", 0.3724, 0.0609, 0.3874], ["H", "2i", 0.4144, 0.0375, 0.6422], ["H", "2i", 0.4362, 0.3056, 0.0259], ["H", "2i", 0.4383, 0.1138, 0.0851], ["H", "2i", 0.466, 0.7094, 0.5866], ["C", "2i", 0.1485, 0.1933, 0.802], ["C", "2i", 0.1599, 0.3063, 0.2595], ["C", "2i", 0.153, 0.2523, 0.5312], ["C", "2i", 0.1825, 0.3083, 0.6419], ["C", "2i", 0.1878, 0.3617, 0.382], ["C", "2i", 0.2413, 0.473, 0.6065], ["C", "2i", 0.2525, 0.5238, 0.3449], ["C", "2i", 0.2772, 0.5801, 0.4571], ["C", "2i", 0.3756, 0.8007, 0.5233], ["C", "2i", 0.4684, 0.9704, 0.4439], ["O", "2i", 0.0816, 0.164, 0.2984], ["O", "2i", 0.1283, 0.2613, 0.8999], ["O", "2i", 0.146, 0.0364, 0.8315], ["O", "2i", 0.1881, 0.6874, 0.8901], ["O", "2i", 0.2151, 0.3968, 0.1248], ["O", "2i", 0.2669, 0.9579, 0.141], ["O", "2i", 0.3362, 0.7421, 0.411], ["O", "2i", 0.479, 0.7884, 0.9644]], "relaxed_in": "r²SCAN+rVV10", "starting_structure": "a measured one from the Crystallography Open Database", "slab": {"atoms": 192, "thickness_A": 16.2, "surface_cell": {"a": 9.76, "b": 11.72, "gamma": 113.5}}}, "ground_state": {"method": "r²SCAN+rVV10", "program": "dft", "energy_above_hull_meV_per_atom": 138, "magnetic_order": "none"}, "notes_on_the_results": {"notes": ["Relaxing forms new H–C bonds of 1.08 Å in place of severed ones.", "It moves H atoms by up to 3.4 Å, so the values are of a face that has rearranged, and may no longer end as it was cut.", "The cut breaks 1.9 Zn–O (2.10 to 2.27 Å), 1.0 C–O (1.36 Å) and 1.0 H–C (1.09 Å) bonds per nm², besides 3.8 H···O (1.76 to 1.86 Å) hydrogen bonds, for the two new faces together.", "Another cut of this face gives 0.27 J/m²."]}, "run_times": {"this_property": ["The learned potential PET-OMat, first guess at the structure, which DFT may not use (64 atoms): 37 s on 4 vCPUs (AMD EPYC).", "The learned potential PET-OMat, screening and relaxations of candidate slabs, 4 runs: from 7.6 min (at most 128 atoms, 1 face) to 32 min (at most 128 atoms, 7 faces) on 16 vCPUs (AMD EPYC), summing to 74 min.", "r²SCAN+rVV10 single point, 16 runs: from 11 s (64 atoms, 36 k-points) to 2.6 min (192 atoms, 6 k-points, cell with vacuum) on 16 vCPUs, summing to 12 min.", "r²SCAN+rVV10 relaxation in a fixed cell, 8 runs (cell with vacuum): from 59 s (128 atoms, 6 k-points, 16 steps) to 3.1 min (192 atoms, 6 k-points, 12 steps) on 16 vCPUs, summing to 15 min.", "r²SCAN+rVV10 single point with band energies, 6 runs: from 6 s (64 atoms, 18 k-points, bands at 1 k-point) to 3.4 min (192 atoms, 9 k-points, bands at 20 k-points, cell with vacuum) on 16 vCPUs, summing to 9.6 min.", "HSE06 single point with band energies (64 atoms, 18 k-points, bands at 4 k-points): 28 s on 32 vCPUs (Intel Xeon).", "HSE06 single point, 4 runs (128 atoms, 4 k-points, cell with vacuum): 92 s to 2.5 min each on 16 vCPUs, summing to 7.9 min.", "Together these used 32 vCPU-hours.", "These runs were for 4 cuts of its faces together."]}}